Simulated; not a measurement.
{"formula": "HfRhIrIn", "space_group": "F-43m", "property": "magnetic ground state among collinear orders", "method": {"name": "r²SCAN", "program": "dft", "known_error": "On metals with no moment on V to Ni or in an f shell in our tests, it told rightly whether a magnet has a net moment or is an antiferromagnet in 4 of 7, gave moments to 7 of 18 that have no magnetic order, and made weak magnets' moments several times too large. Its competing phases and elements may have used any of our builds. Put on one zero, their energies agreed within 0.13 meV per atom in nine of ten, but about one magnetic run in fifty ended in another state."}, "notes": ["The moments are spins alone, and a site's is that within a sphere whose radius is about 0.4 of its atom's shortest bond.", "The values with spin–orbit coupling rest on a further run, with no atom moved and the spins started along c. All the others leave it out."], "caution": "Some of these results are doubtful; see the notes after them.", "values": {"magnetic_order": "ferromagnetic", "kind_of_order_is_decided_in_this_method": false, "net_moment_μB_per_formula_unit": 0.42, "magnetisation_T": 0.073, "site_moments_μB": {"Rh": 0.26, "Ir": 0.15}, "spin_polarisation_at_fermi_level_percent": -27, "with_spin_orbit": {"sizes_of_spin_moments_μB": {"Rh": 0.27, "Ir": 0.15}, "net_spin_moment_μB_per_formula_unit": 0.44}, "without_it_on_the_same_k_points": {"sizes_of_spin_moments_μB": {"Rh": 0.11, "Ir": 0.06}, "net_spin_moment_μB_per_formula_unit": 0.17}, "list_of_orders": [{"order": "parallel spins", "energy_meV_per_magnetic_atom": 0}, {"order": "no moments", "energy_meV_per_magnetic_atom": 3.7}, {"order": "spins opposed in 2/3 of the Rh–Rh pairs at 4.57 Å (0.1 μB on Ir)", "energy_meV_per_magnetic_atom": 3.9}]}, "structure": {"cell": {"a": 6.46}, "sites": [["Hf", "4a", 0, 0, 0], ["Rh", "4c", 0.25, 0.25, 0.25], ["Ir", "4d", 0.75, 0.75, 0.75], ["In", "4b", 0.5, 0.5, 0.5]], "relaxed_in": "r²SCAN", "starting_structure": "a calculated one from the Alexandria database"}, "ground_state": {"method": "r²SCAN", "program": "dft", "energy_above_hull_meV_per_atom": 38}, "notes_on_the_results": {"notes": ["By their coarse meshes of k-points, the list's energies can be several meV off.", "The polarisation is averaged over about 0.1 eV, and is negative since it favours the minority spin.", "The crystal lies 38 meV per atom above another structure of this formula, one from OQMD in space group I-4m2.", "The magnetic order is undecided, since the lowest states are too close to rank with confidence. One of them has no moments, and the values are for another. DFT often gives a metal weak moments that the real one lacks, so this one's may not be real.", "This is the lowest state found from seven collinear starts. The list's distances and energies, per Rh or Ir atom, are from rougher runs with fewer k-points, on the structure relaxed from parallel spins. With the two compared states relaxed and with the full k-points, the best other state lies 0.9 meV per Rh or Ir atom higher.", "Its states at the Fermi level have no value with spin–orbit coupling, since the ground state and the further runs with it and without it don't all have the same net moment, which may or may not be the coupling's doing."]}}